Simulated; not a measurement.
{"formula": "Ca3Pd2Si4", "space_group": "C2/m", "property": "electric field gradients and quadrupole couplings", "method": {"name": "r²SCAN", "program": "our DFT code", "known_error": "In our tests on 74 crystals, 83 quadrupole couplings of various elements lay typically 10% from the measured ones, and within 25% four times in five, though small ones can be far off."}, "notes": ["The gradients are for atoms at rest. Vzz is the tensor's principal value of largest size. A coupling is the size of eQVzz/h, for the isotope's tabulated quadrupole moment Q (Stone, IAEA, INDC(NDS)-0833, 2021). A site's number counts its element's sites in the structure's order.", "The gradient at Pd is what is left of large parts that cancel. In our repeats of gradients over 0.3 × 10²¹ V/m² that passed our other checks, our DFT code's and VASP's sizes differed by over a quarter at 3 of 36 sites of Pd and 12 of 55 of Pt."], "caution": "Some of these results are doubtful; see the notes after them.", "structure": {"cell": {"a": 10.524, "b": 4.196, "c": 8.317, "beta": 103.96}, "sites": [["Ca", "2a", 0, 0, 0], ["Ca", "4i", 0.3785, 0, 0.3017], ["Pd", "4i", 0.3234, 0, 0.6573], ["Si", "4i", 0.0972, 0, 0.4306], ["Si", "4i", 0.279, 0, 0.9317]], "relaxed_in": "r²SCAN", "starting_structure": "a calculated one from the Alexandria database"}, "values": {"sites": {"Ca1": {"Vzz_1e21_V_per_m2": 2.31, "asymmetry": 0.57, "Vzz_axis": "at 78° to its shortest bond (to Si)", "isotope": "43Ca", "quadrupole_coupling_size_MHz": 2.28, "highest_NQR_line_MHz": 0.472}, "Ca2": {"Vzz_1e21_V_per_m2": 0.31, "asymmetry": 0.08, "Vzz_axis": "at 70° to its shortest bond (to Si)", "isotope": "43Ca", "quadrupole_coupling_size_MHz": 0.308, "highest_NQR_line_MHz": 0.066}, "Pd": {"Vzz_1e21_V_per_m2": 5.87, "asymmetry": 0.47, "isotope": "105Pd", "quadrupole_coupling_size_MHz": 93.7, "highest_NQR_line_MHz": 27.0}, "Si1": {"Vzz_1e21_V_per_m2": -3.79, "asymmetry": 0.28}, "Si2": {"Vzz_1e21_V_per_m2": 3.39, "asymmetry": 0.97}}}, "ground_state": {"method": "r²SCAN", "program": "our DFT code", "energy_above_hull_meV_per_atom": 97, "magnetic_order": "none"}, "notes_on_the_results": {"notes": ["At Pd, Si1 and Si2, a coarser mesh of k-points may change the gradient by up to a quarter, or by 0.04 × 10²¹ V/m² where it is small.", "Where the asymmetry is near 1, Vzz's sign and axis say little."]}, "run_times": {"this_property": ["Our DFT code, r²SCAN single point with electric field gradients, 2 runs (9 atoms): 15 s (2,400 k-points) and 24 s (1,296 k-points) on 16 vCPUs."]}}